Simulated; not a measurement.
{"formula": "La10Ga3Sb3", "space_group": "P-62m", "property": "orbital make-up of the electronic states", "method": {"name": "r²SCAN, with Löwdin's projections of the states", "program": "our DFT code", "known_error": "In our tests on 61 crystals, our DFT code and VASP agreed within 0.05 eV on a centre and 1 point on a share nine times in ten, but another choice of orbitals often changes a share by 10 to 60% of itself, and typically moves a centre by 0.1 eV, or by 0.3 for an early metal's d and 0.7 for a metal's p."}, "notes": ["Our DFT code projects the states on free atoms' orbitals, made orthogonal by Löwdin's method, and our own script averages over energy, so counts and shares are approximate.", "A shell's centre is the mean energy of the middle 80% of its filled states, over all its element's atoms, and its marks are the means around their 10% and 90% points. Its count includes its share of the bonds, so a formally empty shell has one too.", "Energies are from the Fermi level, and states are counted down to −12 eV, or −17 for La 5d, Ga 4s, Ga 4p, Sb 5s and Sb 5p. A shell may have gaps between its marks, so its centre is a mean and needn't be a level. Weight in a distant band can pull a mark far out, and the centre too.", "Densities of states are of both spins, and are converged to about 5%, except beside narrow peaks and in dips. Those at the Fermi level are averaged over about 0.1 eV, so beside a steep edge they take in its tail.", "The rest of the states lies in shells that aren't named, such as most elements' outer s, or in no orbital, as between the atoms. Most metals' empty p shells aren't projected on, so their neighbours' counts and shares take in part of that weight.", "The d shell of La is wide enough to take in part of the neighbours' states, so its weight in the filled states and at the Fermi level can be too high.", "The f shell of La is empty in the free atom, so its count is mixed in from other states, and its weight in the filled states and at the Fermi level depends much on the projection.", "These states are calculated without spin–orbit coupling, which would split Sb 5p.", "The remaining notes are on the crystal's structure and ground state.", "r²SCAN can give a metal moments that are too large, or that the real one lacks, and can choose the wrong order."], "caution": "The crystal's structure or ground state is in some doubt; see the notes after the results.", "structure": {"cell": {"a": 9.432, "c": 6.817}, "sites": [["La", "3f", 0.2664, 0, 0], ["La", "3g", 0.74, 0, 0.5], ["La", "4h", "1/3", "2/3", 0.2491], ["Ga", "3f", 0.6205, 0, 0], ["Sb", "3g", 0.3846, 0, 0.5]], "relaxed_in": "r²SCAN", "starting_structure": "a calculated one from the Alexandria database"}, "values": {"filled_shells": {"La 5d": {"electrons_per_atom": 2.1, "centre_eV": -1.48, "lower_mark_eV": null, "upper_mark_eV": -0.2}, "La 4f": {"electrons_per_atom": 0.1, "centre_eV": -1.13, "lower_mark_eV": -3.5, "upper_mark_eV": -0.2}, "Ga 4s": {"electrons_per_atom": 1.3, "centre_eV": -5.54, "lower_mark_eV": -5.8, "upper_mark_eV": -4.4}, "Ga 4p": {"electrons_per_atom": 2.3, "centre_eV": -0.86, "lower_mark_eV": -2.3, "upper_mark_eV": -0.2}, "Sb 5s": {"electrons_per_atom": 1.5, "centre_eV": -9.32, "lower_mark_eV": -9.5, "upper_mark_eV": -8.7}, "Sb 5p": {"electrons_per_atom": 3.6, "centre_eV": -2.65, "lower_mark_eV": -3.3, "upper_mark_eV": -1.5}}, "states_at_the_fermi_level_per_eV_per_atom": 0.85, "mean_states_per_eV_per_atom_in_ranges_from_the_fermi_level": {"−1.5 to 0 eV": 0.97, "−0.3 to 0 eV": 0.88, "0 to 0.3 eV": 0.88, "0 to 1.5 eV": 1.16}, "shares_at_the_fermi_level_percent": {"La 5d": 70, "Ga 4p": 15, "La 4f": 6, "Sb 5p": 2, "the rest": 6}, "states_at_the_fermi_level_per_eV_per_atom_of_its_element": {"La 5d": 0.96, "La 4f": 0.087, "Ga 4s": 0.014, "Ga 4p": 0.66, "Sb 5s": 0.014, "Sb 5p": 0.1}}, "ground_state": {"method": "r²SCAN", "program": "our DFT code", "energy_above_hull_meV_per_atom": 59, "magnetic_order": "ferromagnetic", "kind_of_order_is_decided_in_this_method": false}, "notes_on_the_results": {"notes": ["Part of La 5d lies far down, among the s bands, which pull its lower mark down to −5.0 eV, so that isn't given as a value.", "Within 1.5 eV of the Fermi level the density of states, per eV and atom and averaged over about 0.1 eV, is highest (2.21) at the upper end of that range. Within 1.5 eV of the Fermi level it is lowest (0.31) at the lower end of that range.", "The remaining notes are on the crystal's structure and ground state.", "The magnetic order is undecided, since the lowest states are too close to rank with confidence."]}, "run_times": {"this_property": ["Our DFT code, r²SCAN single point with density of states (16 atoms, 5×5×5 k-mesh, 640-point k-mesh for the density of states, spin-polarised): 5.5 min on 16 vCPUs (Intel Xeon)."]}}